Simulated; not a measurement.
{"formula": "V3Cr", "space_group": "R-3m", "property": "relaxed structure and formation energy", "method": {"name": "r²SCAN", "program": "dft", "known_error": "On magnetic metals in our tests, it missed measured formation enthalpies by 0.08 eV per atom and volumes by 2% on average. Its competing phases and elements may have used any of our builds. Put on one zero, their energies agreed within 0.13 meV per atom in nine of ten, but about one magnetic run in fifty ended in another state."}, "notes": ["A learned potential took the relaxation's first steps, and DFT finished it. No distortion of lower symmetry was looked for, except any that an order of spins or orbitals brings, so the crystal may be unstable against one.", "The hull is built from a list of measured and predicted phases of these elements, in the same method. Most of those were relaxed by a learned potential and then loosely by DFT, which in a few left the potential's cell as it was.", "In our tests the cohesive energies of 22 transition metals missed by 0.4 eV per atom on average, and a compound carries its elements' errors in proportion.", "The states at the Fermi level are averaged over about 0.1 eV.", "A label such as V1 counts that element's sites, in the structure's order.", "The formation energy is relative to bcc V and antiferromagnetic bcc Cr.", "r²SCAN puts the magnetic metals Cr, Fe and Co too low in energy beside many of their compounds, so one that has been made can seem unstable, most of all where that element is among its competing phases. In our tests, the formation energies of CoSb, Co₂P, Zr₂Co, HfCo₂, FeGe, FeSi and Cr₃Si lay about 0.1 to 0.2 eV per atom above measured ones, but those of Pt's alloys with Cr or Fe (CrPt₃, FePt, FePt₃ and Fe₃Pt) lay about as far below.", "r²SCAN can give a metal moments that are too large, or that the real one lacks, and can choose the wrong order."], "caution": "Some of these results are doubtful; see the notes after them.", "structure": {"cell": {"a": 4.081, "c": 10.854}, "sites": [["V", "3a", 0, 0, 0], ["V", "6c", 0, 0, 0.2508], ["Cr", "3b", 0, 0, 0.5]], "relaxed_in": "r²SCAN", "before_relaxation": {"source": "a calculated one from the Alexandria database", "space_group": "Fm-3m", "cell": {"a": 5.911}, "sites": [["V", "4a", 0, 0, 0], ["V", "8c", 0.25, 0.25, 0.25], ["Cr", "4b", 0.5, 0.5, 0.5]]}}, "values": {"formation_energy_eV_per_atom": 0.013, "energy_above_hull_meV_per_atom": 13, "cohesive_energy_eV_per_atom": 4.36, "band_gap_eV": 0.0, "states_at_fermi_level_per_eV_per_atom": 0.81, "unenhanced_sommerfeld_coefficient_mJ_per_K2_per_mol_of_atoms": 1.91, "density_g_per_cm3": 6.52, "volume_Å3_per_atom": 13.05, "magnetic_order": "antiferromagnetic", "kind_of_order_is_decided_in_this_method": true, "net_moment_μB_per_formula_unit": 0.0, "dimensions_of_bonding": 3, "is_polar": false, "nearest_neighbours_Å": {"V–V": 2.52, "V–Cr": 2.53}, "neighbours": {"V1": "8 V (6 at 2.52 and 2 at 2.72 Å) and 6 Cr at 2.97 Å", "V2": "10 V at 2.52 to 2.98 Å and 4 Cr (3 at 2.53 and 1 at 2.71 Å)", "Cr": "14 V (6 at 2.53, 2 at 2.71 and 6 at 2.97 Å)"}, "lowest_mixture_of_other_formulas": [{"formula": "V", "share_of_atoms": 0.75}, {"formula": "Cr", "share_of_atoms": 0.25}], "energy_above_that_mixture_meV_per_atom": 13}, "notes_on_the_results": {"notes": ["The crystal's relaxation began in space group Fm-3m with 4 atoms in the primitive cell, and didn't keep that symmetry.", "Another structure of this formula, one from Alexandria in space group Immm, lies 3 meV per atom above the crystal, which counts as a tie, and its volume is about 2% smaller.", "Against the structure on which the magnetic orders were first compared, the lowest one's relaxation strains the crystal by up to 6.1%."]}, "run_times": {"relaxation_and_ground_state": ["The learned potential PET-OMat, first guess at the structure, which DFT may not use (4 atoms): 7 s on 4 vCPUs (Intel Xeon).", "r²SCAN single point (4 atoms, 6×6×6 k-mesh, spin-polarised): 7 s on 4 vCPUs (Intel Xeon).", "r²SCAN relaxation, 4 runs (4 atoms): from 5 s (9×9×9 k-mesh, spin-polarised, 4 steps) to 39 s (16×16×16 k-mesh, spin-polarised, 6 steps) on 4 vCPUs, summing to 55 s.", "r²SCAN single point, 19 runs: from 4 s (4 atoms, 1,024 k-points, light settings) to 43 s (8 atoms, 512 k-points, spin-polarised, light settings) on 4 vCPUs, summing to 3.6 min.", "r²SCAN single point (8 atoms, 2,048 k-points, spin-polarised): 25 s on 16 vCPUs (Intel Xeon).", "r²SCAN single point, 2 runs (4 atoms, spin-polarised, light settings): 10 s (9×9×9 k-mesh) and 17 s (1,024 k-points) on 4 vCPUs (AMD EPYC).", "r²SCAN relaxation, 5 runs (spin-polarised): from 6 s (8 atoms, 392 k-points, 2 steps) to 21 s (8 atoms, 360 k-points, 10 steps) on 16 vCPUs, summing to 73 s.", "r²SCAN relaxation, 3 runs (4 atoms, 9×9×9 k-mesh, spin-polarised): from 11 s (7 steps) to 15 s (6 steps) on 4 vCPUs, summing to 37 s.", "r²SCAN single point with band energies (8 atoms, 2,048 k-points, bands at 213 k-points, spin-polarised): 18 s on 16 vCPUs (AMD EPYC).", "Together these used 54 vCPU-minutes."]}}